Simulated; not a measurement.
{"material": "amorphous Al₁O₁.₀₉N₀.₂₇ on Ge", "family": "amorphous insulators on silicon, germanium and other cubic channels", "design": {"channel": "Ge", "host": "Al", "guest": null, "share": 0.3, "nitrogen": 0.2}, "what": "one periodic stack of amorphous Al₁O₁.₀₉N₀.₂₇ and Ge(001), with two interfaces", "formula": "Al67Ge88N21O85", "method": "A stack is periodic, with two abrupt interfaces on Ge(001), and has no native oxide, interlayer, hydrogen or fixed charge. The insulator has just enough extra anions to take the electrons of the faces' cut bonds. The insulator was melted and quenched between the faces by the learned potential PET-MAD, with every mass set to 25 u, under restraints that keep the channel whole, its back bonds free of anions, the anions apart and the film unpolarised. Then r²SCAN relaxed it for up to about eight steps at one k-point, with the channel's inner planes held, and lined up the two sides by the potentials at their atoms. The insulator's edges are medians over 6 cells of the glass alone, which PET-MAD quenched and r²SCAN relaxed. They are from PBE0 with 1/ε∞ of exact exchange, in one snapshot of PET-MAD's zero-point and 300 K vibrations. The channel's edges are HSE06's at r²SCAN's lattice, with the valence edge raised as spin–orbit coupling raises r²SCAN's. The code is our DFT code, but for the channel's lattice and spin–orbit shift and the glass's ε∞, which are VASP's.", "check_against_measurements": {"summary": "This method failed its check, against internal photoemission from one group on 12 channels and photoemission from seven groups on silicon. Between channels, a change in the insulator's conduction edge over the channel's valence edge was 0.68 eV off (root mean square), where 0.5 was allowed and predicting no change gives 0.70. A change of insulator was 0.69 eV off for electrons, against 0.64, and 0.87 for holes, against 0.92. Without silica, both were about twice as far off as predicting no change. Against internal photoemission, the conduction edges of insulators other than silica lay 0.5 eV too low on silicon, on average, and 0.5 eV too high on germanium. Barriers for holes were 0.7 eV too high on average, and Al₂O₃'s and HfO₂'s on silicon 0.9 to 2.3 eV too high. Nine of the alloy channels weren't compared, SiGe among them. The channel's gap, which the barrier for electrons subtracts, is unchecked, as are the density, the permittivity and the bonds.", "properties": {}}, "caveats": ["The potential feels no long-range field, and it sets where the ions near the interface end up, and so the interface's dipole. Melting eight pairs again in r²SCAN moved their mean barriers by up to 0.7 eV, and the standard errors leave that out.", "A stack has a gap if r²SCAN gives it over 0.3 eV at its one k-point. The others are averaged in, and the mean is unsound if they are the majority.", "By our own rule, a cell is partly crystallised if its cations' strongest Bragg peak is over half a perfect crystal's. Glassy ones have 0.15 to 0.4 of it, and some lie between.", "The hybrid's gaps of these glasses can miss those of real films by about 2 eV either way. Silica's is 9.9 eV against a measured 8.9 (Afanas'ev and Stesmans, 2000)."], "against_photoemission": "This very pair wasn't compared. In the check's Al₂O₃ on Ge, the insulator's conduction edge over the channel's valence edge is 0.58 eV above one group's measured value, and the barrier for holes is 0.48 eV above what follows from that group's gap of the insulator. Nitrogen moves the valence edge, and this design may miss by another amount.", "this_stack": {"electron_barrier_ev": 2.868, "hole_barrier_ev": 2.434, "r2scan_gap_at_one_k_point_ev": 0.306}, "mean_of_all_stacks": {"electron_barrier_ev": null, "hole_barrier_ev": null, "percent_with_a_gap": 40.0}, "partly_crystallised": false, "strongest_bragg_peak_of_the_cations": 0.281, "mean_atom_of_the_channel_faces": {"bonds_to_insulator_anions": 1.938, "bonds_to_insulator_cations": 0.25, "bonds_along_the_face": 0.125, "share_with_under_four_bonds": 0.0}, "largest_force_left_ev_angstrom": 0.287, "quench_ps": 14.1, "structure_from_learned_potential": {"lattice_angstrom": [[11.361, 0.0, 0.0], [0.0, 11.361, 0.0], [0.0, 0.0, 31.718]], "sites_fractional": [["Ge", 0.0201, 0.0074, 0.4578], ["Ge", 0.3168, 0.2988, 0.4437], ["Ge", 0.0279, 0.5126, 0.4535], ["Ge", 0.2553, 0.7415, 0.4457], ["Ge", 0.555, 0.0378, 0.4489], ["Ge", 0.7363, 0.2467, 0.4375], ["Ge", 0.4797, 0.452, 0.4448], ["Ge", 0.7919, 0.8213, 0.464], ["Ge", 0.1402, 0.3775, 0.405], ["Ge", 0.3906, 0.1272, 0.4049], ["Ge", 0.1288, 0.8808, 0.4062], ["Ge", 0.3926, 0.6221, 0.404], ["Ge", 0.6233, 0.3794, 0.3946], ["Ge", 0.8987, 0.1331, 0.4055], ["Ge", 0.6477, 0.8823, 0.4054], ["Ge", 0.8778, 0.6432, 0.4151], ["Ge", 0.0105, 0.258, 0.359], ["Ge", 0.2554, 0.0033, 0.361], ["Ge", 0.0013, 0.7526, 0.3618], ["Ge", 0.2564, 0.5077, 0.3586], ["Ge", 0.5003, 0.2483, 0.3548], ["Ge", 0.7647, 0.0094, 0.3594], ["Ge", 0.5116, 0.7567, 0.3608], ["Ge", 0.7608, 0.514, 0.3613], ["Ge", 0.125, 0.125, 0.3134], ["Ge", 0.375, 0.375, 0.3134], ["Ge", 0.125, 0.625, 0.3134], ["Ge", 0.375, 0.875, 0.3134], ["Ge", 0.625, 0.125, 0.3134], ["Ge", 0.875, 0.375, 0.3134], ["Ge", 0.625, 0.625, 0.3134], ["Ge", 0.875, 0.875, 0.3134], ["Ge", 0.0, 0.0, 0.2686], ["Ge", 0.25, 0.25, 0.2686], ["Ge", 0.0, 0.5, 0.2686], ["Ge", 0.25, 0.75, 0.2686], ["Ge", 0.5, 0.0, 0.2686], ["Ge", 0.75, 0.25, 0.2686], ["Ge", 0.5, 0.5, 0.2686], ["Ge", 0.75, 0.75, 0.2686], ["Ge", 0.125, 0.375, 0.2239], ["Ge", 0.375, 0.125, 0.2239], ["Ge", 0.125, 0.875, 0.2239], ["Ge", 0.375, 0.625, 0.2239], ["Ge", 0.625, 0.375, 0.2239], ["Ge", 0.875, 0.125, 0.2239], ["Ge", 0.625, 0.875, 0.2239], ["Ge", 0.875, 0.625, 0.2239], ["Ge", 0.0, 0.25, 0.1791], ["Ge", 0.25, 0.0, 0.1791], ["Ge", 0.0, 0.75, 0.1791], ["Ge", 0.25, 0.5, 0.1791], ["Ge", 0.5, 0.25, 0.1791], ["Ge", 0.75, 0.0, 0.1791], ["Ge", 0.5, 0.75, 0.1791], ["Ge", 0.75, 0.5, 0.1791], ["Ge", 0.125, 0.125, 0.1343], ["Ge", 0.375, 0.375, 0.1343], ["Ge", 0.125, 0.625, 0.1343], ["Ge", 0.375, 0.875, 0.1343], ["Ge", 0.625, 0.125, 0.1343], ["Ge", 0.875, 0.375, 0.1343], ["Ge", 0.625, 0.625, 0.1343], ["Ge", 0.875, 0.875, 0.1343], ["Ge", 0.9941, 0.0001, 0.087], ["Ge", 0.2431, 0.2564, 0.0913], ["Ge", 0.9933, 0.5004, 0.0887], ["Ge", 0.2359, 0.7622, 0.0906], ["Ge", 0.5031, 0.9973, 0.0895], ["Ge", 0.7492, 0.2515, 0.0873], ["Ge", 0.4983, 0.4983, 0.0901], ["Ge", 0.7464, 0.749, 0.0873], ["Ge", 0.1145, 0.3726, 0.0443], ["Ge", 0.3721, 0.129, 0.0521], ["Ge", 0.1111, 0.8712, 0.0397], ["Ge", 0.3588, 0.6273, 0.054], ["Ge", 0.6156, 0.372, 0.0427], ["Ge", 0.8675, 0.1225, 0.0399], ["Ge", 0.6212, 0.8747, 0.0409], ["Ge", 0.8566, 0.6073, 0.0432], ["Ge", 0.0399, 0.2108, 0.999], ["Ge", 0.2547, 0.0102, 0.0058], ["Ge", 0.9711, 0.7362, 0.9996], ["Ge", 0.2506, 0.5001, 0.0057], ["Ge", 0.4672, 0.2604, 0.002], ["Ge", 0.7022, 0.0332, 0.995], ["Ge", 0.4937, 0.723, 0.0083], ["Ge", 0.7469, 0.4666, 0.9931], ["O", 0.4711, 0.4623, 0.9137], ["N", 0.7301, 0.8228, 0.5162], ["Al", 0.6805, 0.4228, 0.5168], ["N", 0.7252, 0.0608, 0.557], ["Al", 0.1492, 0.625, 0.7207], ["O", 0.5548, 0.0917, 0.8926], ["O", 0.2422, 0.5232, 0.9487], ["Al", 0.5174, 0.8094, 0.6196], ["Al", 0.0667, 0.6332, 0.629], ["Al", 0.7897, 0.6443, 0.6182], ["O", 0.4151, 0.8459, 0.7444], ["O", 0.878, 0.9098, 0.7484], ["O", 0.2009, 0.5329, 0.6236], ["Al", 0.3947, 0.032, 0.6593], ["O", 0.5077, 0.887, 0.5675], ["O", 0.3676, 0.7722, 0.6152], ["Al", 0.4132, 0.1726, 0.7455], ["Al", 0.6682, 0.2517, 0.6782], ["O", 0.6868, 0.7191, 0.7473], ["Al", 0.5237, 0.1436, 0.837], ["O", 0.0859, 0.0287, 0.9126], ["Al", 0.455, 0.7128, 0.8565], ["Al", 0.9114, 0.5963, 0.7076], ["O", 0.4732, 0.0899, 0.7042], ["N", 0.5637, 0.764, 0.817], ["O", 0.3247, 0.135, 0.6266], ["Al", 0.6837, 0.7428, 0.6927], ["Al", 0.8434, 0.8889, 0.9257], ["O", 0.275, 0.4137, 0.8059], ["Al", 0.6824, 0.1317, 0.7719], ["Al", 0.1714, 0.1554, 0.9182], ["O", 0.1816, 0.1365, 0.9798], ["O", 0.5341, 0.1849, 0.7809], ["Al", 0.7788, 0.3792, 0.602], ["Al", 0.9784, 0.2555, 0.7858], ["Al", 0.4389, 0.2196, 0.6049], ["O", 0.9183, 0.4128, 0.5809], ["Al", 0.2267, 0.3733, 0.7532], ["O", 0.006, 0.7056, 0.7326], ["O", 0.3081, 0.2663, 0.4967], ["Al", 0.1431, 0.4384, 0.6671], ["O", 0.4222, 0.7128, 0.9574], ["O", 0.2648, 0.7149, 0.6941], ["N", 0.0379, 0.5556, 0.6769], ["Al", 0.7445, 0.8497, 0.772], ["O", 0.5125, 0.1423, 0.5664], ["O", 0.4514, 0.2864, 0.8508], ["O", 0.8108, 0.675, 0.6728], ["Al", 0.3402, 0.8252, 0.9341], ["O", 0.9596, 0.8311, 0.8925], ["O", 0.3136, 0.7004, 0.8331], ["N", 0.0256, 0.482, 0.5114], ["N", 0.1015, 0.8002, 0.6239], ["Al", 0.1052, 0.891, 0.8933], ["N", 0.9344, 0.1927, 0.5272], ["O", 0.8655, 0.825, 0.9742], ["O", 0.3636, 0.3431, 0.5892], ["Al", 0.4692, 0.433, 0.7154], ["Al", 0.3454, 0.4937, 0.6074], ["O", 0.9103, 0.4193, 0.9053], ["Al", 0.7088, 0.0654, 0.8906], ["O", 0.9554, 0.321, 0.8374], ["Al", 0.5836, 0.6243, 0.7811], ["Al", 0.6675, 0.6946, 0.5411], ["O", 0.3601, 0.9553, 0.9666], ["O", 0.5858, 0.6063, 0.9921], ["O", 0.4638, 0.5487, 0.8359], ["O", 0.4054, 0.8549, 0.8858], ["Al", 0.3351, 0.5686, 0.7979], ["O", 0.5029, 0.9661, 0.4963], ["O", 0.8523, 0.4841, 0.7359], ["O", 0.1651, 0.6112, 0.4621], ["N", 0.7517, 0.5602, 0.5329], ["O", 0.0891, 0.3188, 0.7582], ["Al", 0.1621, 0.0639, 0.7871], ["O", 0.4441, 0.0052, 0.8224], ["Al", 0.3291, 0.981, 0.8594], ["Al", 0.1908, 0.7723, 0.808], ["Al", 0.8387, 0.9869, 0.7004], ["N", 0.4476, 0.5779, 0.7495], ["N", 0.2916, 0.5124, 0.5397], ["Al", 0.053, 0.4055, 0.8769], ["Al", 0.7746, 0.1977, 0.5222], ["N", 0.6612, 0.1396, 0.4711], ["O", 0.6625, 0.4983, 0.7927], ["Al", 0.3365, 0.385, 0.9323], ["O", 0.3189, 0.7964, 0.4915], ["Al", 0.7837, 0.5014, 0.8916], ["O", 0.1007, 0.0673, 0.5971], ["Al", 0.2503, 0.8039, 0.6464], ["Al", 0.7287, 0.4146, 0.7536], ["O", 0.5228, 0.946, 0.6512], ["O", 0.692, 0.3929, 0.8642], ["O", 0.8197, 0.3296, 0.98], ["Al", 0.5103, 0.8954, 0.788], ["Al", 0.021, 0.7766, 0.5717], ["Al", 0.5541, 0.585, 0.9371], ["O", 0.7096, 0.5059, 0.6263], ["Al", 0.7905, 0.2728, 0.8428], ["Al", 0.6004, 0.993, 0.7019], ["O", 0.3669, 0.3162, 0.7344], ["O", 0.4832, 0.5532, 0.5884], ["O", 0.1507, 0.2932, 0.6552], ["O", 0.1964, 0.9039, 0.8483], ["Al", 0.0034, 0.3323, 0.5433], ["O", 0.2791, 0.9398, 0.6758], ["O", 0.2865, 0.0803, 0.7492], ["O", 0.7704, 0.2551, 0.6356], ["Al", 0.4511, 0.0911, 0.9344], ["Al", 0.8257, 0.9446, 0.5375], ["O", 0.725, 0.8979, 0.8881], ["Al", 0.4455, 0.8292, 0.5196], ["N", 0.5429, 0.6995, 0.6698], ["N", 0.9348, 0.6483, 0.5915], ["O", 0.796, 0.2644, 0.782], ["Al", 0.1633, 0.5876, 0.5197], ["O", 0.4191, 0.2408, 0.9476], ["Al", 0.4181, 0.6998, 0.7116], ["Al", 0.5723, 0.0143, 0.5454], ["Al", 0.9043, 0.5444, 0.5479], ["Al", 0.877, 0.2855, 0.9316], ["Al", 0.0735, 0.1233, 0.5423], ["Al", 0.281, 0.9278, 0.7316], ["O", 0.8008, 0.8039, 0.8202], ["O", 0.4394, 0.4727, 0.6601], ["O", 0.5664, 0.1031, 0.979], ["O", 0.0154, 0.1079, 0.7868], ["N", 0.5303, 0.4551, 0.4978], ["O", 0.7776, 0.3376, 0.4813], ["Al", 0.138, 0.6245, 0.9248], ["Al", 0.2887, 0.2892, 0.843], ["O", 0.0197, 0.2372, 0.9441], ["O", 0.0312, 0.7614, 0.8146], ["O", 0.0375, 0.6357, 0.9659], ["O", 0.0878, 0.5569, 0.8792], ["Al", 0.5307, 0.4244, 0.8595], ["N", 0.619, 0.3622, 0.7149], ["O", 0.3179, 0.0822, 0.9023], ["N", 0.1456, 0.2672, 0.5612], ["O", 0.6658, 0.7284, 0.5981], ["N", 0.6973, 0.3096, 0.5584], ["O", 0.1205, 0.0443, 0.4973], ["O", 0.2451, 0.1474, 0.8258], ["O", 0.9482, 0.001, 0.6655], ["O", 0.691, 0.1315, 0.8333], ["O", 0.8056, 0.1972, 0.8937], ["Al", 0.6644, 0.183, 0.5929], ["N", 0.6363, 0.9695, 0.7628], ["Al", 0.5589, 0.5584, 0.6375], ["O", 0.5169, 0.6915, 0.5213], ["O", 0.718, 0.8948, 0.6864], ["O", 0.5786, 0.6811, 0.894], ["Al", 0.4484, 0.5533, 0.5332], ["O", 0.5622, 0.2086, 0.6385], ["O", 0.9398, 0.909, 0.574], ["Al", 0.1767, 0.1996, 0.6144], ["O", 0.2054, 0.6403, 0.7733], ["O", 0.8069, 0.6441, 0.8719], ["N", 0.2073, 0.3162, 0.8948], ["Al", 0.0218, 0.9516, 0.6223], ["Al", 0.6843, 0.7624, 0.8591], ["O", 0.7225, 0.1163, 0.7094], ["N", 0.8971, 0.934, 0.4817], ["O", 0.2222, 0.4806, 0.714], ["Al", 0.0107, 0.834, 0.7626], ["Al", 0.9167, 0.738, 0.8489], ["O", 0.7037, 0.5112, 0.9395], ["O", 0.36, 0.3918, 0.9918], ["O", 0.1033, 0.7199, 0.5326], ["N", 0.1593, 0.8978, 0.7668], ["O", 0.7769, 0.0269, 0.9445], ["Al", 0.2741, 0.3478, 0.5415], ["O", 0.1918, 0.7786, 0.923]]}, "structure_after_r2scan": {"lattice_angstrom": [[11.361, 0.0, 0.0], [0.0, 11.361, 0.0], [0.0, 0.0, 31.718]], "sites_fractional": [["Ge", 0.0153, 0.0043, 0.4567], ["Ge", 0.3158, 0.2988, 0.4423], ["Ge", 0.029, 0.5095, 0.4521], ["Ge", 0.2527, 0.7382, 0.4449], ["Ge", 0.5545, 0.0355, 0.448], ["Ge", 0.7373, 0.2459, 0.436], ["Ge", 0.4787, 0.4488, 0.4439], ["Ge", 0.788, 0.8152, 0.4622], ["Ge", 0.1385, 0.3748, 0.4037], ["Ge", 0.3874, 0.1254, 0.4047], ["Ge", 0.1269, 0.8786, 0.4053], ["Ge", 0.3924, 0.6208, 0.4036], ["Ge", 0.6225, 0.3789, 0.3936], ["Ge", 0.8987, 0.1323, 0.4045], ["Ge", 0.6464, 0.8804, 0.4037], ["Ge", 0.8781, 0.6384, 0.4136], ["Ge", 0.0093, 0.2571, 0.3579], ["Ge", 0.2546, 0.0013, 0.3604], ["Ge", 1.0, 0.751, 0.3612], ["Ge", 0.2554, 0.5067, 0.3588], ["Ge", 0.499, 0.2456, 0.3552], ["Ge", 0.7644, 0.009, 0.3594], ["Ge", 0.5096, 0.7553, 0.36], ["Ge", 0.7598, 0.5122, 0.3602], ["Ge", 0.125, 0.125, 0.3134], ["Ge", 0.375, 0.375, 0.3134], ["Ge", 0.125, 0.625, 0.3134], ["Ge", 0.375, 0.875, 0.3134], ["Ge", 0.625, 0.125, 0.3134], ["Ge", 0.875, 0.375, 0.3134], ["Ge", 0.625, 0.625, 0.3134], ["Ge", 0.875, 0.875, 0.3134], ["Ge", 0.0, 0.0, 0.2686], ["Ge", 0.25, 0.25, 0.2686], ["Ge", 0.0, 0.5, 0.2686], ["Ge", 0.25, 0.75, 0.2686], ["Ge", 0.5, 0.0, 0.2686], ["Ge", 0.75, 0.25, 0.2686], ["Ge", 0.5, 0.5, 0.2686], ["Ge", 0.75, 0.75, 0.2686], ["Ge", 0.125, 0.375, 0.2239], ["Ge", 0.375, 0.125, 0.2239], ["Ge", 0.125, 0.875, 0.2239], ["Ge", 0.375, 0.625, 0.2239], ["Ge", 0.625, 0.375, 0.2239], ["Ge", 0.875, 0.125, 0.2239], ["Ge", 0.625, 0.875, 0.2239], ["Ge", 0.875, 0.625, 0.2239], ["Ge", 0.0, 0.25, 0.1791], ["Ge", 0.25, 0.0, 0.1791], ["Ge", 0.0, 0.75, 0.1791], ["Ge", 0.25, 0.5, 0.1791], ["Ge", 0.5, 0.25, 0.1791], ["Ge", 0.75, 0.0, 0.1791], ["Ge", 0.5, 0.75, 0.1791], ["Ge", 0.75, 0.5, 0.1791], ["Ge", 0.125, 0.125, 0.1343], ["Ge", 0.375, 0.375, 0.1343], ["Ge", 0.125, 0.625, 0.1343], ["Ge", 0.375, 0.875, 0.1343], ["Ge", 0.625, 0.125, 0.1343], ["Ge", 0.875, 0.375, 0.1343], ["Ge", 0.625, 0.625, 0.1343], ["Ge", 0.875, 0.875, 0.1343], ["Ge", 0.9904, 0.0021, 0.0878], ["Ge", 0.244, 0.2557, 0.0912], ["Ge", 0.991, 0.5011, 0.0893], ["Ge", 0.236, 0.7617, 0.0909], ["Ge", 0.5043, 0.9976, 0.0895], ["Ge", 0.7473, 0.2537, 0.0867], ["Ge", 0.4957, 0.5015, 0.0903], ["Ge", 0.746, 0.7477, 0.0873], ["Ge", 0.1125, 0.3745, 0.0452], ["Ge", 0.3712, 0.1255, 0.0509], ["Ge", 0.1039, 0.8699, 0.0416], ["Ge", 0.3591, 0.6306, 0.052], ["Ge", 0.6128, 0.3775, 0.0422], ["Ge", 0.8672, 0.1246, 0.039], ["Ge", 0.6228, 0.8743, 0.0403], ["Ge", 0.8557, 0.6068, 0.0423], ["Ge", 0.0417, 0.2141, 0.9986], ["Ge", 0.2444, 0.005, 0.0083], ["Ge", 0.97, 0.7359, 0.9992], ["Ge", 0.2428, 0.5044, 0.0061], ["Ge", 0.4547, 0.2748, 0.0044], ["Ge", 0.7102, 0.0258, 0.9926], ["Ge", 0.4982, 0.7233, 0.0067], ["Ge", 0.7431, 0.4693, 0.9915], ["O", 0.4603, 0.4799, 0.918], ["N", 0.7269, 0.816, 0.5144], ["Al", 0.68, 0.4173, 0.5152], ["N", 0.7241, 0.0541, 0.555], ["Al", 0.1492, 0.6138, 0.7196], ["O", 0.5704, 0.1005, 0.8895], ["O", 0.2368, 0.5269, 0.9498], ["Al", 0.5162, 0.7995, 0.618], ["Al", 0.0651, 0.6241, 0.6287], ["Al", 0.7886, 0.6349, 0.6164], ["O", 0.419, 0.8376, 0.7425], ["O", 0.881, 0.9033, 0.7458], ["O", 0.1992, 0.5237, 0.6228], ["Al", 0.3944, 0.0228, 0.6572], ["O", 0.5067, 0.8779, 0.5659], ["O", 0.3655, 0.7655, 0.6142], ["Al", 0.418, 0.1619, 0.7449], ["Al", 0.6684, 0.2423, 0.6753], ["O", 0.6872, 0.7079, 0.746], ["Al", 0.5378, 0.141, 0.8338], ["O", 0.1026, 0.031, 0.911], ["Al", 0.4581, 0.7111, 0.8558], ["Al", 0.9108, 0.5906, 0.7073], ["O", 0.4722, 0.0797, 0.7025], ["N", 0.5671, 0.7586, 0.8151], ["O", 0.3228, 0.1259, 0.6248], ["Al", 0.683, 0.7313, 0.6909], ["Al", 0.8483, 0.8875, 0.9239], ["O", 0.2815, 0.4059, 0.8047], ["Al", 0.691, 0.122, 0.7689], ["Al", 0.1891, 0.1546, 0.9193], ["O", 0.1825, 0.138, 0.9809], ["O", 0.5442, 0.177, 0.7777], ["Al", 0.7768, 0.3706, 0.5992], ["Al", 0.999, 0.2363, 0.7886], ["Al", 0.4359, 0.2114, 0.6027], ["O", 0.9162, 0.4031, 0.5778], ["Al", 0.2323, 0.3624, 0.752], ["O", 0.0073, 0.6974, 0.732], ["O", 0.3053, 0.2636, 0.4949], ["Al", 0.1421, 0.428, 0.666], ["O", 0.4309, 0.7114, 0.9553], ["O", 0.2639, 0.7043, 0.6925], ["N", 0.0358, 0.5448, 0.6766], ["Al", 0.7472, 0.8415, 0.7692], ["O", 0.51, 0.1329, 0.5647], ["O", 0.4716, 0.2893, 0.8449], ["O", 0.8106, 0.6648, 0.6712], ["Al", 0.3377, 0.8186, 0.9335], ["O", 0.9648, 0.8376, 0.89], ["O", 0.3174, 0.6969, 0.8312], ["N", 0.0258, 0.4761, 0.5094], ["N", 0.0997, 0.7913, 0.6227], ["Al", 0.1123, 0.895, 0.8894], ["N", 0.934, 0.1847, 0.523], ["O", 0.8652, 0.822, 0.9722], ["O", 0.361, 0.3355, 0.5872], ["Al", 0.4716, 0.4232, 0.7133], ["Al", 0.3434, 0.4855, 0.606], ["O", 0.9171, 0.4178, 0.905], ["Al", 0.7215, 0.0636, 0.8874], ["O", 0.968, 0.313, 0.8371], ["Al", 0.5799, 0.6191, 0.7792], ["Al", 0.6664, 0.6874, 0.5395], ["O", 0.3336, 0.923, 0.974], ["O", 0.5959, 0.611, 0.9906], ["O", 0.4702, 0.5473, 0.8334], ["O", 0.4057, 0.8531, 0.8858], ["Al", 0.3381, 0.5615, 0.7967], ["O", 0.5041, 0.9601, 0.4947], ["O", 0.8454, 0.489, 0.739], ["O", 0.1643, 0.6071, 0.4606], ["N", 0.7519, 0.5541, 0.5314], ["O", 0.0982, 0.2998, 0.7567], ["Al", 0.1786, 0.0378, 0.796], ["O", 0.4598, 0.0002, 0.8234], ["Al", 0.3428, 0.9886, 0.8613], ["Al", 0.1951, 0.761, 0.8045], ["Al", 0.8381, 0.9766, 0.6975], ["N", 0.4477, 0.569, 0.7473], ["N", 0.2898, 0.5071, 0.5386], ["Al", 0.0607, 0.3991, 0.8772], ["Al", 0.7737, 0.1909, 0.5205], ["N", 0.6633, 0.1363, 0.4686], ["O", 0.6428, 0.4745, 0.7905], ["Al", 0.3385, 0.3966, 0.9318], ["O", 0.3178, 0.7924, 0.4905], ["Al", 0.7917, 0.5005, 0.8906], ["O", 0.0997, 0.0588, 0.5945], ["Al", 0.2484, 0.7962, 0.6456], ["Al", 0.7309, 0.3995, 0.7514], ["O", 0.5226, 0.9367, 0.6493], ["O", 0.7105, 0.3919, 0.8597], ["O", 0.8143, 0.3308, 0.9786], ["Al", 0.5139, 0.8905, 0.7866], ["Al", 0.019, 0.7666, 0.5706], ["Al", 0.5542, 0.5897, 0.9353], ["O", 0.7079, 0.4967, 0.624], ["Al", 0.8042, 0.2676, 0.8405], ["Al", 0.5999, 0.9826, 0.7], ["O", 0.3718, 0.3054, 0.7334], ["O", 0.4813, 0.5451, 0.587], ["O", 0.1456, 0.2831, 0.6533], ["O", 0.2062, 0.9186, 0.8441], ["Al", 0.0018, 0.324, 0.5401], ["O", 0.2788, 0.9324, 0.6751], ["O", 0.2963, 0.0663, 0.7544], ["O", 0.7692, 0.2462, 0.6327], ["Al", 0.4783, 0.1133, 0.9327], ["Al", 0.8234, 0.937, 0.5358], ["O", 0.7313, 0.897, 0.8858], ["Al", 0.4468, 0.8224, 0.5177], ["N", 0.542, 0.6891, 0.6679], ["N", 0.935, 0.6381, 0.5905], ["O", 0.8034, 0.2574, 0.7795], ["Al", 0.1621, 0.583, 0.5185], ["O", 0.442, 0.257, 0.9482], ["Al", 0.4173, 0.6905, 0.7094], ["Al", 0.5716, 0.0054, 0.5445], ["Al", 0.9039, 0.5369, 0.5462], ["Al", 0.8784, 0.2854, 0.9312], ["Al", 0.0722, 0.1158, 0.5401], ["Al", 0.2847, 0.9214, 0.731], ["O", 0.8044, 0.8004, 0.8178], ["O", 0.4383, 0.462, 0.6584], ["O", 0.5716, 0.0825, 0.9766], ["O", 0.0339, 0.091, 0.7964], ["N", 0.5289, 0.4476, 0.4968], ["O", 0.7779, 0.3355, 0.4796], ["Al", 0.136, 0.6247, 0.9231], ["Al", 0.3062, 0.2878, 0.8433], ["O", 0.0212, 0.2395, 0.9443], ["O", 0.0374, 0.7584, 0.8142], ["O", 0.0364, 0.6392, 0.9643], ["O", 0.0946, 0.5498, 0.8781], ["Al", 0.5627, 0.4221, 0.8373], ["N", 0.6223, 0.3543, 0.7119], ["O", 0.3388, 0.0798, 0.9087], ["N", 0.1429, 0.2596, 0.5591], ["O", 0.6653, 0.7204, 0.5964], ["N", 0.6943, 0.3018, 0.5559], ["O", 0.1196, 0.0352, 0.4955], ["O", 0.2698, 0.1381, 0.8313], ["O", 0.9475, 0.9916, 0.6628], ["O", 0.7047, 0.1246, 0.83], ["O", 0.8141, 0.1959, 0.8918], ["Al", 0.6613, 0.1759, 0.5906], ["N", 0.64, 0.9614, 0.7603], ["Al", 0.5576, 0.5475, 0.636], ["O", 0.5153, 0.6835, 0.5195], ["O", 0.7177, 0.8833, 0.6847], ["O", 0.5846, 0.684, 0.8919], ["Al", 0.4465, 0.5462, 0.532], ["O", 0.5593, 0.2026, 0.6363], ["O", 0.9378, 0.8994, 0.5721], ["Al", 0.1745, 0.1911, 0.6123], ["O", 0.2066, 0.6271, 0.7721], ["O", 0.8137, 0.6435, 0.8705], ["N", 0.2198, 0.3139, 0.895], ["Al", 0.0217, 0.9431, 0.6198], ["Al", 0.6879, 0.7615, 0.8571], ["O", 0.7239, 0.1067, 0.7062], ["N", 0.8911, 0.93, 0.479], ["O", 0.2219, 0.4689, 0.7127], ["Al", 0.014, 0.8279, 0.7608], ["Al", 0.9205, 0.7403, 0.8476], ["O", 0.7068, 0.512, 0.9373], ["O", 0.3406, 0.3847, 0.9926], ["O", 0.0998, 0.7154, 0.5302], ["N", 0.1641, 0.884, 0.7647], ["O", 0.7873, 0.0264, 0.9424], ["Al", 0.2704, 0.3429, 0.54], ["O", 0.1915, 0.775, 0.9175]]}, "definitions": "The barrier for holes is the channel's valence edge less the insulator's, and that for electrons is the insulator's conduction edge less the channel's. By our own rule, the glass's valence edge passes over one filled level for every 20 anions, which in oxides usually puts it 0.2 to 0.7 eV under the highest, and with nitrogen can put it further. Its conduction edge passes over up to as many empty levels that are spread over fewer than ten atoms.", "notes_on_the_results": {"why_null": "Most of this design's stacks have no gap, so charge can cross their interfaces and pin the line-up. The mean barriers are left null, as are those of each stack with no gap."}, "run_times": ["r²SCAN and HSE06 on the channel's crystal in our DFT code (8 atoms): 44 s on 16 vCPUs (Intel Xeon).", "melt, quench and vibrations of the glass with PET-MAD, 6 runs (130 atoms): 1,934 to 3,005 s each on 4 vCPUs (AMD EPYC).", "r²SCAN relaxation of the glass in our DFT code, 6 runs (130 atoms): 76 to 394 s each on 16 vCPUs (AMD EPYC, Intel Xeon).", "levels of the glass in our DFT code, once with HSE06 and twice with dielectric-dependent PBE0, 6 runs (130 atoms): 138 to 437 s each on 16 vCPUs (AMD EPYC, Intel Xeon).", "melt and quench of the insulator on the channel with PET-MAD, 10 runs (261 atoms): 584 to 1,593 s each on 16 vCPUs (AMD EPYC, Intel Xeon).", "r²SCAN relaxation of the stack in our DFT code, 10 runs (261 atoms): 193 to 522 s each on 16 vCPUs (AMD EPYC, Intel Xeon)."]}